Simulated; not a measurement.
{"title": "The residual resistivity of Mo (bcc) with C between the sites, 6.0 for each 100 of all its sites", "composition, at.%": {"Mo": 94.3, "C": 5.7}, "the perfect crystal": "Mo (bcc), Im-3m (229)", "series": ["The residual resistivity of Mo (bcc) with C between the sites", "The residual resistivity of Mo (bcc) with defects, about 6 for each 100 of all the crystal's sites", "The residual resistivity of conductors with C between the sites, about 6 for each 100 of all the crystal's sites"], "method": "The Kubo–Greenwood formula, summed by our own script on the levels and velocities of plane-wave PAW DFT in VASP 6.6.1, in r²SCAN, PBEsol and LDA, all on structures that PBEsol relaxed at 520 eV on 2×2×2 k-points. Each method has one self-consistent run on each cell, on 8 other inequivalent k-points, at 400 eV, with a Gaussian smearing of 0.1 eV and the PBE PAW datasets C and Mo. The runs have no spin, and no moments were tried. A periodic cell conducts perfectly by itself, so each one's conductivity, as a mean over directions, was summed with an added scattering rate η of 0.1 to 0.5 eV (a Lorentzian's half width), and fitted to 1/(ρ + aη) + cη. The result is the cells' mean ρ, and the extrapolation is our own. The atoms are at rest, so it leaves out phonons, as well as grain boundaries, surfaces, spin–orbit coupling and localisation beyond the cell.", "structures found by": "Three supercells of different shapes each had 200 Mo sites. In each, 12 C atoms were put at random, but at least 2.45 Å apart, on images of one place. That place is the lowest that the learned potential PET-MAD found for a lone one, by relaxing it from 3 holes and points between neighbours. Each cell was shaken and relaxed on PET-MAD, and PBEsol then relaxed its atoms and its cell. The disorder is frozen in, and wasn't annealed. We didn't calculate whether the crystal would hold so much, or would hold it in this form, so a real film may instead have other defects, clusters or a second phase.", "our tests": "We compared about 680 of our results with about 3 defects for each 100 sites, in PBEsol, with the dilute limit by another method and program, which they needn't match exactly. In hosts with ample carriers, about 530 defects with no spin gave a median of 0.99 times that limit, with four fifths between 0.78 and 1.22 times, and all between 0.3 and 2.5. Another 70 weak scatterers, whose limit is under 5 µΩ·cm, gave 0.8 to 2.3 times, and 34 that were run with spin 0.2 to 1.9. In semimetals and other hosts with few carriers, 46 gave 0.1 to 3.3 times. That leaves out the cases that we call unresolved and ten whose guests lay in another place, and no larger amount was compared. The functionals share these errors, so their spread is no bound on them.", "lab check": "This method narrowly passed its lab check on crystals. r²SCAN (or PBEsol, for three with moments) was off by a factor of 1.32 on average, where our limit for passing is 1.35, against the measured residual resistivities of 21 crystals with 2 to 26% of vacancies or solutes. It gave 0.6 to 1.3 times the measured value, but 3.5 times for one nitride whose perfect crystal is unstable. It put in the right order all ten pairs that differ only in amount, and whose measured values differ by over 20%. None had interstitials or exchanged atoms, and none was of NiAl, TiN, Ru, Mo, Rh or Ir.", "results": {"r²SCAN": {"the residual resistivity, in µΩ·cm": 34.4, "the same from each cell alone, µΩ·cm": [35.5, 32.3, 35.3], "the same from η of 0.2 to 0.6 eV, µΩ·cm": 35.6, "the same for the perfect crystal, which should give zero, µΩ·cm": 0.1, "states at the Fermi level, per eV and atom": 0.62, "the perfect crystal's states there": 0.52}, "PBEsol": {"the residual resistivity, in µΩ·cm": 33.1, "the same from each cell alone, µΩ·cm": [33.6, 31.6, 34.3], "the same from η of 0.2 to 0.6 eV, µΩ·cm": 34.4, "the same for the perfect crystal, which should give zero, µΩ·cm": 0.1, "states at the Fermi level, per eV and atom": 0.67, "the perfect crystal's states there": 0.57}, "LDA": {"the residual resistivity, in µΩ·cm": 32.6, "the same from each cell alone, µΩ·cm": [33.0, 31.3, 33.7], "the same from η of 0.2 to 0.6 eV, µΩ·cm": 33.9, "the same for the perfect crystal, which should give zero, µΩ·cm": 0.1, "states at the Fermi level, per eV and atom": 0.68, "the perfect crystal's states there": 0.57}}, "the methods' range, as % of their mean": 5, "the resistivity over the number of defects for each 100 of all the sites, µΩ·cm": {"r²SCAN": 5.7, "PBEsol": 5.5, "LDA": 5.4}, "each element's rough share of the states at the Fermi level within the atoms' spheres, in r²SCAN, %": {"Mo": 99, "C": 1}, "the relaxed cells, in PBEsol": {"density, g/cm³": 10.2, "the perfect crystal's density, g/cm³": 10.5, "swelling over the perfect crystal with as many sites, % by volume (unsure by 0.5 points or more)": 3.2, "a guest's mean number of host atoms within 1.25 times its distance from the second nearest": {"Mo": 6.0}, "the largest principal strain of any cell against the perfect crystal, at equal volumes, % (unsure by up to 2 points)": 0.9, "rms move of the atoms from their sites, Å": 0.16, "shortest and typical distance from an atom of the first element to the nearest of the second, Å": {"C–C": [2.9, 3.74], "C–Mo": [1.87, 1.97], "Mo–Mo": [2.45, 2.65]}}, "the first cell": {"vectors, Å": [[-3.171, -6.265, -12.675], [3.162, -12.53, 6.34], [-14.25, -1.573, 4.751]], "atoms, Å": [["C", -3.15, -12.59, 1.61], ["C", -4.76, -9.24, -9.46], ["C", -1.58, -6.29, 1.59], ["C", -1.78, -7.89, -6.68], ["C", -11.1, -18.79, -3.24], ["C", -6.33, -6.26, 4.78], ["C", -12.69, -7.82, -1.6], ["C", -11.12, -3.15, 0.0], ["C", -1.59, -7.87, -2.84], ["C", -9.51, -11.0, 6.36], ["C", -4.74, -14.08, -3.19], ["C", -7.93, -12.55, 0.05], ["Mo", -9.13, -18.77, -3.15], ["Mo", -7.91, -17.18, -4.74], ["Mo", -6.39, -15.67, -6.33], ["Mo", -6.25, -18.74, -3.11], ["Mo", -4.76, -17.19, -4.75], ["Mo", -3.14, -15.66, -6.38], ["Mo", -1.6, -14.07, -7.94], ["Mo", -1.62, -17.18, -4.77], ["Mo", -14.27, -14.05, -4.75], ["Mo", -12.62, -12.44, -6.34], ["Mo", -14.29, -17.18, -1.62], ["Mo", -12.71, -15.62, -3.17], ["Mo", -11.08, -14.1, -4.66], ["Mo", -9.5, -12.52, -5.92], ["Mo", -7.99, -11.01, -7.86], ["Mo", -6.74, -9.37, -9.47], ["Mo", -4.77, -7.75, -11.07], ["Mo", -12.7, -18.75, -0.09], ["Mo", -11.1, -17.25, -1.68], ["Mo", -9.47, -15.65, -3.12], ["Mo", -7.9, -14.09, -4.68], ["Mo", -6.37, -12.49, -6.37], ["Mo", -4.78, -10.87, -8.0], ["Mo", -2.8, -9.45, -9.68], ["Mo", -7.89, -17.17, -1.51], ["Mo", -6.29, -15.61, -3.14], ["Mo", -4.75, -14.06, -5.16], ["Mo", -3.15, -12.47, -6.45], ["Mo", -1.55, -10.96, -7.98], ["Mo", -4.75, -17.23, -1.54], ["Mo", -3.21, -15.61, -3.2], ["Mo", -1.6, -14.06, -4.81], ["Mo", -0.03, -15.63, -3.23], ["Mo", -15.78, -9.34, -6.6], ["Mo", -14.21, -7.78, -8.04], ["Mo", -14.09, -10.97, -4.87], ["Mo", -12.62, -9.35, -6.37], ["Mo", -11.02, -7.85, -7.88], ["Mo", -14.27, -14.05, -1.6], ["Mo", -12.66, -12.49, -3.15], ["Mo", -11.06, -10.91, -4.69], ["Mo", -9.49, -9.38, -6.28], ["Mo", -7.95, -7.8, -7.85], ["Mo", -6.37, -6.2, -9.49], ["Mo", -12.72, -15.64, -0.03], ["Mo", -11.14, -14.13, -1.58], ["Mo", -9.49, -12.54, -3.02], ["Mo", -7.87, -10.94, -4.67], ["Mo", -6.36, -9.38, -6.33], ["Mo", -4.82, -7.8, -7.99], ["Mo", -3.2, -6.16, -9.62], ["Mo", -11.1, -17.22, 1.51], ["Mo", -9.55, -15.66, 0.02], ["Mo", -7.93, -14.06, -1.47], ["Mo", -6.26, -12.57, -3.16], ["Mo", -4.76, -10.95, -4.83], ["Mo", -3.18, -9.4, -6.39], ["Mo", -15.72, -9.29, -3.79], ["Mo", -7.92, -17.21, 1.63], ["Mo", -6.35, -15.7, 0.1], ["Mo", -4.74, -14.21, -1.23], ["Mo", -3.21, -12.56, -3.29], ["Mo", -1.62, -10.95, -4.78], ["Mo", -3.12, -15.72, 0.05], ["Mo", -1.56, -14.14, -1.64], ["Mo", -0.04, -12.51, -3.2], ["Mo", -0.04, -15.71, -0.03], ["Mo", -14.17, -7.74, -4.94], ["Mo", -12.62, -6.22, -6.35], ["Mo", -14.31, -10.92, -1.67], ["Mo", -12.64, -9.32, -3.18], ["Mo", -11.02, -7.8, -4.75], ["Mo", -9.48, -6.26, -6.3], ["Mo", -12.8, -12.48, -0.01], ["Mo", -11.12, -10.92, -1.58], ["Mo", -9.44, -9.42, -3.16], ["Mo", -7.88, -7.83, -4.73], ["Mo", -6.33, -6.26, -6.32], ["Mo", -4.77, -4.7, -7.96], ["Mo", -12.72, -15.69, 3.12], ["Mo", -11.17, -14.13, 1.6], ["Mo", -9.9, -12.53, 0.05], ["Mo", -7.9, -11.02, -1.49], ["Mo", -6.3, -9.42, -3.17], ["Mo", -4.76, -7.84, -4.76], ["Mo", -3.26, -6.3, -6.41], ["Mo", -9.55, -15.72, 3.16], ["Mo", -7.92, -14.07, 1.61], ["Mo", -5.97, -12.49, 0.11], ["Mo", -4.74, -10.94, -1.63], ["Mo", -3.16, -9.41, -3.15], ["Mo", -1.62, -7.86, -4.75], ["Mo", -6.32, -15.68, 3.2], ["Mo", -4.68, -14.12, 1.73], ["Mo", -3.05, -12.51, -0.36], ["Mo", -1.54, -10.94, -1.6], ["Mo", -0.02, -9.37, -3.13], ["Mo", -1.65, -14.12, 1.61], ["Mo", -0.01, -12.58, -0.03], ["Mo", 1.42, -14.16, 1.57], ["Mo", -15.89, -6.22, -3.32], ["Mo", -14.66, -7.85, -1.71], ["Mo", -12.65, -6.3, -3.15], ["Mo", -12.71, -9.34, -0.04], ["Mo", -10.71, -7.81, -1.58], ["Mo", -9.43, -6.25, -3.19], ["Mo", -7.9, -4.71, -4.72], ["Mo", -12.68, -12.55, 3.16], ["Mo", -11.15, -10.94, 1.65], ["Mo", -9.51, -9.43, 0.05], ["Mo", -7.8, -7.89, -1.59], ["Mo", -6.28, -6.29, -3.18], ["Mo", -4.75, -4.72, -4.75], ["Mo", -11.19, -14.16, 4.68], ["Mo", -9.54, -12.58, 3.19], ["Mo", -7.93, -11.03, 1.62], ["Mo", -6.31, -9.42, 0.02], ["Mo", -4.73, -7.87, -1.55], ["Mo", -3.15, -6.31, -3.1], ["Mo", -1.64, -4.72, -4.75], ["Mo", -9.93, -15.84, 6.29], ["Mo", -7.91, -14.2, 4.76], ["Mo", -6.34, -12.53, 3.25], ["Mo", -4.66, -11.03, 1.7], ["Mo", -3.21, -9.5, 0.03], ["Mo", -1.56, -7.82, -0.98], ["Mo", -4.74, -14.11, 4.82], ["Mo", -3.17, -12.53, 3.59], ["Mo", -1.6, -11.12, 1.63], ["Mo", 0.12, -9.49, 0.06], ["Mo", -1.57, -14.13, 4.8], ["Mo", -0.04, -12.57, 3.21], ["Mo", 1.54, -11.05, 1.58], ["Mo", -14.37, -4.79, -1.68], ["Mo", -14.29, -7.87, 1.69], ["Mo", -12.7, -6.35, -0.06], ["Mo", -11.07, -4.68, -1.54], ["Mo", -12.64, -9.4, 3.2], ["Mo", -11.08, -7.82, 1.58], ["Mo", -9.42, -6.27, 0.01], ["Mo", -7.86, -4.76, -1.62], ["Mo", -6.31, -3.17, -3.12], ["Mo", -11.03, -10.99, 4.8], ["Mo", -9.51, -9.39, 3.18], ["Mo", -7.93, -7.91, 1.54], ["Mo", -6.29, -6.3, -0.09], ["Mo", -4.74, -4.72, -1.6], ["Mo", -3.19, -3.18, -3.16], ["Mo", -11.24, -14.18, 7.92], ["Mo", -9.56, -12.96, 6.31], ["Mo", -7.97, -10.99, 4.83], ["Mo", -6.37, -9.42, 3.19], ["Mo", -4.74, -7.94, 1.59], ["Mo", -3.17, -6.22, 0.11], ["Mo", -1.59, -4.67, -1.52], ["Mo", -7.9, -14.15, 7.93], ["Mo", -6.28, -12.53, 6.36], ["Mo", -4.84, -10.93, 4.85], ["Mo", -3.22, -9.46, 3.29], ["Mo", -1.58, -8.27, 1.73], ["Mo", 0.04, -6.2, 0.12], ["Mo", -3.16, -12.51, 6.46], ["Mo", -1.59, -10.93, 4.82], ["Mo", 0.07, -9.47, 3.23], ["Mo", -0.02, -12.51, 6.37], ["Mo", 1.49, -10.98, 4.77], ["Mo", -14.33, -4.8, 1.61], ["Mo", -12.64, -6.27, 3.11], ["Mo", -11.09, -4.67, 1.53], ["Mo", -9.15, -3.15, 0.02], ["Mo", -12.64, -9.41, 6.34], ["Mo", -11.07, -7.79, 4.69], ["Mo", -9.49, -6.27, 3.12], ["Mo", -7.89, -4.73, 1.57], ["Mo", -6.25, -3.15, 0.0], ["Mo", -11.08, -10.95, 7.85], ["Mo", -9.49, -9.03, 6.33], ["Mo", -7.85, -7.78, 4.72], ["Mo", -6.3, -6.31, 2.8], ["Mo", -4.77, -4.68, 1.54], ["Mo", -3.19, -3.09, -0.03], ["Mo", -1.63, -1.59, -1.58], ["Mo", -9.89, -12.57, 9.46], ["Mo", -7.99, -11.03, 7.9], ["Mo", -6.36, -9.37, 6.4], ["Mo", -4.8, -7.78, 4.78], ["Mo", -3.14, -6.28, 3.11], ["Mo", -1.62, -4.31, 1.61], ["Mo", 0.04, -3.1, -0.06], ["Mo", -1.61, -7.8, 4.67], ["Mo", -0.02, -6.27, 3.1], ["Mo", -12.72, -3.16, 3.08], ["Mo", -12.54, -6.25, 6.24], ["Mo", -11.01, -4.67, 4.66], ["Mo", -9.45, -3.14, 3.17], ["Mo", -7.84, -1.56, 1.61], ["Mo", -7.86, -4.74, 4.76], ["Mo", -6.4, -3.13, 3.16], ["Mo", -4.77, -1.5, 1.59], ["Mo", 3.09, -12.53, 6.32]]}, "run_times": ["relaxations with the learned potential PET-MAD, and not DFT, 5 runs (55 to 212 atoms): 23 to 50 s each on 4 vCPUs (AMD EPYC).", "PBEsol relaxation, in VASP, 8 runs (200 to 212 atoms): 788 to 5,769 s each on 32 vCPUs (AMD EPYC).", "r²SCAN single point with optical matrix elements, in VASP, 6 runs (200 to 212 atoms): 2,000 to 4,817 s each on 32 vCPUs (AMD EPYC, Intel Xeon).", "PBEsol single point with optical matrix elements, in VASP, 6 runs (200 to 212 atoms): 1,331 to 3,058 s each on 32 vCPUs (AMD EPYC).", "LDA single point with optical matrix elements, in VASP, 6 runs (200 to 212 atoms): 1,107 to 4,797 s each on 32 vCPUs (AMD EPYC)."]}